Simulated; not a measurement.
{"formula": "Rh3InSnS2", "space_group": "R-3m", "property": "band gap", "method": {"name": "HSE06, without phonons or spin–orbit coupling, but for the values that name the coupling", "program": "dft", "known_error": "In our tests on 13 compounds of Ru, Rh or Os without moments, to which it gave under 2.3 eV, HSE06's gap was always wider than the measured one, by 0.35 eV on average."}, "notes": ["The change that spin–orbit coupling makes to the gap is from HSE06 made self-consistent with it.", "Coordinates of k are in the reciprocal axes of the conventional cell.", "The remaining notes are on the crystal's structure and ground state.", "The ground state's two gaps alone don't show whether spin–orbit coupling has inverted the bands."], "structure": {"cell": {"a": 5.614, "c": 13.685}, "sites": [["Rh", "9d", 0.5, 0, 0.5], ["In", "3a", 0, 0, 0], ["Sn", "3b", 0, 0, 0.5], ["S", "6c", 0, 0, 0.2856]], "relaxed_in": "r²SCAN", "starting_structure": "a calculated one from the Open Quantum Materials Database"}, "values": {"band_gap_eV": 0.43, "gap_type": "direct", "valence_top_at": "zone-boundary point k = (0, 0, 1.5)", "conduction_bottom_at": "zone-boundary point k = (0, 0, 1.5)", "least_direct_gap_eV": 0.43, "band_gap_with_spin_orbit_eV": 0.23, "gap_type_with_spin_orbit": "indirect", "least_direct_gap_with_spin_orbit_eV": 0.29}, "ground_state": {"method": "r²SCAN", "program": "dft", "energy_above_hull_meV_per_atom": 0, "band_gap_eV": 0.29, "band_gap_with_spin_orbit_eV": 0.18, "magnetic_order": "none"}, "run_times": {"this_property": ["HSE06 single point with band energies, 2 runs (7 atoms, 5×5×5 k-mesh): 26 s (bands at 7 k-points) and 27 s (bands at 3 k-points) on 16 vCPUs (AMD EPYC).", "HSE06 single point (7 atoms, 5×5×5 k-mesh): 13 s on 16 vCPUs (AMD EPYC).", "HSE06+SOC single point with band energies, 3 runs (7 atoms, 5×5×5 k-mesh): from 2.5 min (bands at 3 k-points) to 3.2 min (bands at 2 k-points) on 16 vCPUs (AMD EPYC), summing to 8.9 min.", "Together these used 2.7 vCPU-hours."]}}